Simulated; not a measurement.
{"formula": "ZnS", "space_group": "P6_3mc", "property": "dielectric response", "method": {"name": "r²SCAN perturbation theory, at 0 K", "program": "dft", "known_error": "In our tests against measurements, in r²SCAN, electronic permittivities of main-group and closed-shell compounds were typically 4% too high (65 crystals), and static ones under 20 were 4% off (85, mostly measured at room temperature)."}, "notes": ["The indices and the reflectance, at normal incidence, hold well below the gap and above the vibrations, and the polarisability is by Clausius and Mossotti's relation. A single permittivity is a mean over directions, and the single index and the reflectance follow from the mean electronic permittivity. The principal indices are listed lowest first, and the birefringence is their spread.", "Tensors have x along a and y in the plane of a and b, and a Born tensor is that of the atom at its site's listed position, with a row for each direction of the field. An element's sites are numbered in the structure's order.", "The listed frequencies are harmonic, at Γ and transverse, with each degenerate set given once. Stability away from Γ wasn't calculated.", "The static permittivity is for a cell that keeps its shape, so it leaves out any part from a piezoelectric strain.", "The remaining notes are on the crystal's structure and ground state.", "The gap in r²SCAN is typically 20 to 30% too narrow, by our tests."], "caution": "Some of these results are doubtful; see the notes after them.", "values": {"static_permittivity": 8.5, "electronic_permittivity": 5.42, "ionic_permittivity": 3.08, "refractive_index": 2.33, "principal_refractive_indices": [2.327, 2.327, 2.332], "birefringence": 0.005, "reflectance_below_the_gap": 0.159, "electronic_polarisability_Å3_per_formula_unit": 5.57, "static_permittivity_tensor": [[8.46, 0, 0], [0, 8.46, 0], [0, 0, 8.58]], "electronic_permittivity_tensor": [[5.41, 0, 0], [0, 5.41, 0], [0, 0, 5.44]], "born_charges_e": [{"site": "Zn1", "mean": 1.99}, {"site": "Zn2", "mean": 1.99}, {"site": "Zn3", "mean": 1.98, "tensor": [[1.95, 0, 0], [0, 1.95, 0], [0, 0, 2.02]]}, {"site": "Zn4", "mean": 1.98, "tensor": [[1.97, 0, 0], [0, 1.97, 0], [0, 0, 1.99]]}, {"site": "S1", "mean": -1.99}, {"site": "S2", "mean": -1.98, "tensor": [[-1.97, 0, 0], [0, -1.97, 0], [0, 0, -2.01]]}, {"site": "S3", "mean": -1.98}, {"site": "S4", "mean": -1.98, "tensor": [[-1.97, 0, 0], [0, -1.97, 0], [0, 0, -2.01]]}], "infrared_active_frequencies_cm-1": [57, 58, 72, 141, 142, 196, 273, 273, 278, 281, 287, 338, 339, 340], "permittivity_that_each_adds": [0.0, 0.0, 0.0, 0.0, 0.0, 0.0, 1.05, 2.02, 0.02, 0.0, 0.0, 0.0, 0.0, 0.0], "other_optical_frequencies_cm-1": [34, 34, 69, 69, 77, 78, 182, 183, 275, 276, 283, 287, 338, 338, 341, 342], "highest_polar_longitudinal_frequency_cm-1": 342}, "measured": ["Measured on ZnS (zincblende, F-43m): electronic permittivity 5.35.", "Measured on ZnS (sphalerite, F-43m): electronic permittivity 5.2.", "Measured on ZnS (phase not stated): electronic permittivity 5.07 (square of refractive index, labelled sodium D line).", "Measured on ZnS (F-43m): highest zone-centre phonon 278 cm⁻¹ (at 16 K, by Raman scattering).", "Measured on ZnS (F-43m): highest zone-centre phonon 277 cm⁻¹ (Raman scattering at room temperature).", "Measured on ZnS (sphalerite, F-43m): refractive index 2.368 (visible).", "Measured on ZnS (phase not stated): refractive index 2.4 (approximate).", "Measured on ZnS (sphalerite, F-43m): refractive index 2.37 (at 589 nm).", "Measured on ZnS (wurtzite, P63mc): size of the birefringence 0.004 (single crystal, at 1400 nm).", "Measured on ZnS (wurtzite, P63mc): size of the birefringence 0.02.", "Measured on ZnS (phase not stated): static permittivity 8.32.", "Measured on ZnS (sphalerite, F-43m): static permittivity 8.3 (at 10^12 Hz).", "Measured on ZnS (cubic, F-43m): static permittivity 8.2 (single crystal, free (constant stress)).", "Measured on ZnS (zincblende, F-43m): zone-centre LO phonon 350 cm⁻¹ (298 K, Raman scattering).", "Measured on ZnS (zincblende, F-43m): zone-centre LO phonon 350 cm⁻¹.", "Measured on ZnS (zincblende, F-43m): zone-centre LO phonon 350.5 cm⁻¹."], "structure": {"cell": {"a": 3.81, "c": 24.913}, "sites": [["Zn", "2a", 0, 0, 0], ["Zn", "2b", "1/3", "2/3", 0.1249], ["Zn", "2b", "1/3", "2/3", 0.3751], ["Zn", "2b", "1/3", "2/3", 0.75], ["S", "2a", 0, 0, 0.0937], ["S", "2b", "1/3", "2/3", 0.2186], ["S", "2b", "1/3", "2/3", 0.4688], ["S", "2b", "1/3", "2/3", 0.8438]], "relaxed_in": "r²SCAN", "starting_structure": "a measured one from the Crystallography Open Database"}, "ground_state": {"method": "r²SCAN", "program": "dft", "energy_above_hull_meV_per_atom": 0, "magnetic_order": "none"}, "notes_on_the_results": {"notes": ["The k-mesh may be coarse for the vibrations. It wasn't refined further, since a small error in their forces would change the static permittivity by under 4%.", "Of the 3.08 that the ions add to the mean permittivity, 2.02 comes from the vibration at 273 cm⁻¹ (kinetic energy 67% S and 33% Zn) and 1.05 from that at 273 cm⁻¹ (67% S and 33% Zn). The polar vibrations' mean frequency, weighted by what each adds and taken over inverse squares, is 273 cm⁻¹.", "The lowest optical vibration's kinetic energy is 69% Zn and 31% S, and the highest one's 71% S and 29% Zn."]}, "run_times": {"this_property": ["r²SCAN DFPT Γ-point phonons, permittivity and Born charges with their ground state (16 atoms, 98 k-points, 98-point k-mesh for the density and further k-points of its own for the field's response): 97 s on 16 vCPUs (AMD EPYC)."]}}